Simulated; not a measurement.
{"formula": "Sn", "space_group": "P6/mmm", "property": "orbital make-up of the electronic states", "method": {"name": "r²SCAN, with Löwdin's projections of the states", "program": "our DFT code", "known_error": "In our tests on 61 crystals, our DFT code and VASP agreed within 0.05 eV on a centre and 1 point on a share nine times in ten, but another choice of orbitals often changes a share by 10 to 60% of itself, and typically moves a centre by 0.1 eV, or by 0.3 for an early metal's d and 0.7 for a metal's p."}, "notes": ["Our DFT code projects the states on free atoms' orbitals, made orthogonal by Löwdin's method, and our own script averages over energy, so counts and shares are approximate.", "A shell's centre is the mean energy of the middle 80% of its filled states, over all its element's atoms, and its marks are the means around their 10% and 90% points. Its count includes its share of the bonds, so a formally empty shell has one too.", "Energies are from the Fermi level, and states are counted down to −17 eV. A shell may have gaps between its marks, so its centre is a mean and needn't be a level. Weight in a distant band can pull a mark far out, and the centre too.", "Densities of states are of both spins, and are converged to about 5%, except beside narrow peaks and in dips. Those at the Fermi level are averaged over about 0.1 eV, so beside a steep edge they take in its tail.", "The rest of the states lies in shells that aren't named, such as most elements' outer s, or in no orbital, as between the atoms.", "These states are calculated without spin–orbit coupling, which would split Sn 5p.", "The remaining notes are on the crystal's structure and ground state.", "r²SCAN puts grey tin, the reference for Sn, about 0.1 eV per atom too far below white tin, the metal (against the real difference in Mehl et al., arXiv:2010.07168). So a metal's formation energy can be about 0.1 eV too high for each Sn atom, as our fit to measured intermetallics also finds, with a wide scatter. That changes its energy above the hull only where elemental Sn is a competing phase."], "caution": "The crystal's structure or ground state is in some doubt; see the notes after the results.", "structure": {"cell": {"a": 3.241, "c": 3.025}, "sites": [["Sn", "1a", 0, 0, 0]], "relaxed_in": "r²SCAN", "starting_structure": "a calculated one from the Open Quantum Materials Database"}, "values": {"filled_shells": {"Sn 5s": {"electrons_per_atom": 1.6, "centre_eV": -6.9, "lower_mark_eV": -10.1, "upper_mark_eV": -2.4}, "Sn 5p": {"electrons_per_atom": 2.4, "centre_eV": -3.24, "lower_mark_eV": -8.4, "upper_mark_eV": -0.6}}, "states_at_the_fermi_level_per_eV_per_atom": 0.47, "mean_states_per_eV_per_atom_in_ranges_from_the_fermi_level": {"−1.5 to 0 eV": 0.49, "−0.3 to 0 eV": 0.45, "0 to 0.3 eV": 0.47, "0 to 1.5 eV": 0.48}, "shares_at_the_fermi_level_percent": {"Sn 5p": 80, "Sn 5s": 17, "the rest": 3}, "states_at_the_fermi_level_per_eV_per_atom_of_its_element": {"Sn 5s": 0.08, "Sn 5p": 0.38}}, "ground_state": {"method": "r²SCAN", "program": "our DFT code", "energy_above_hull_meV_per_atom": 136, "magnetic_order": "none"}, "notes_on_the_results": {"notes": ["Within 1.5 eV of the Fermi level the density of states, per eV and atom and averaged over about 0.1 eV, is highest (0.60) at the lower end of that range. Within 1.5 eV of the Fermi level it is lowest (0.45) at −0.30 eV.", "The remaining notes are on the crystal's structure and ground state.", "The crystal's relaxation began in space group Cmce with 4 atoms in the primitive cell, and ended within 0.03 Å of the higher symmetry of space group P6/mmm.", "Another structure of this formula, a measured one (COD 9008568) in space group Fd-3m, lies 135 meV per atom below the crystal."]}, "run_times": {"this_property": ["Our DFT code, r²SCAN single point with density of states (1 atom, 2,028 k-points, 11,638-point k-mesh for the density of states): 8 s on 4 vCPUs (Intel Xeon)."]}}